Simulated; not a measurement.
{"material": "amorphous Hf₀.₇Al₀.₃O₁.₈₅ on AlGaAs₂", "family": "amorphous insulators on silicon, germanium and other cubic channels", "design": {"channel": "AlGaAs2", "host": "Hf", "guest": "Al", "share": 0.3, "nitrogen": 0}, "what": "one cell of amorphous Hf₀.₇Al₀.₃O₁.₈₅", "formula": "Al12Hf28O74", "method": "Quenched from the melt with the learned potential PET-MAD, which also gave the vibrations, and relaxed with its cell in r²SCAN (our DFT code). The gap with vibrations is from one snapshot, so its difference from the gap at rest is noisy. A gap is at Γ. It passes over one filled level for every 20 anions, and up to as many empty ones that are spread over fewer than ten atoms. The optical permittivity is from r²SCAN in VASP.", "check_against_measurements": {"summary": "This method failed its check, against internal photoemission from one group on 12 channels and photoemission from seven groups on silicon. Between channels, a change in the insulator's conduction edge over the channel's valence edge was 0.68 eV off (root mean square), where 0.5 was allowed and predicting no change gives 0.70. A change of insulator was 0.69 eV off for electrons, against 0.64, and 0.87 for holes, against 0.92. Without silica, both were about twice as far off as predicting no change. Against internal photoemission, the conduction edges of insulators other than silica lay 0.5 eV too low on silicon, on average, and 0.5 eV too high on germanium. Barriers for holes were 0.7 eV too high on average, and Al₂O₃'s and HfO₂'s on silicon 0.9 to 2.3 eV too high. Nine of the alloy channels weren't compared, SiGe among them. The channel's gap, which the barrier for electrons subtracts, is unchecked, as are the density, the permittivity and the bonds.", "properties": {}}, "caveats": ["By our own rule, a cell is partly crystallised if its cations' strongest Bragg peak is over half a perfect crystal's. Glassy ones have 0.15 to 0.4 of it, and some lie between.", "The hybrid's gaps of these glasses can miss those of real films by about 2 eV either way. Silica's is 9.9 eV against a measured 8.9 (Afanas'ev and Stesmans, 2000)."], "quench_ps": 13.8, "partly_crystallised": false, "density_g_cm3": 7.593, "optical_permittivity_zz": 3.783, "gap_ev": {"r2scan": 4.61, "hse06": 5.711, "dielectric_dependent_pbe0": 6.606, "dielectric_dependent_pbe0_with_vibrations": 6.78}, "cations": {"Al": {"anions_around": 4.833, "median_bond_angstrom": 1.833}, "Hf": {"anions_around": 6.25, "median_bond_angstrom": 2.104}}, "largest_force_left_ev_angstrom": 0.024, "structure_from_learned_potential": {"lattice_angstrom": [[11.251, 0.0, 0.0], [0.0, 11.251, 0.0], [0.0, 0.0, 11.251]], "sites_fractional": [["O", 0.8889, 0.7325, 0.7417], ["O", 0.8011, 0.6511, 0.2578], ["O", 0.5413, 0.6886, 0.4479], ["O", 0.7745, 0.724, 0.9591], ["Hf", 0.4256, 0.987, 0.5782], ["Hf", 0.7316, 0.3502, 0.7419], ["Al", 0.8, 0.8886, 0.9655], ["Hf", 0.4096, 0.3771, 0.8143], ["O", 0.816, 0.0458, 0.0176], ["O", 0.4403, 0.5731, 0.6432], ["O", 0.176, 0.6656, 0.0597], ["Hf", 0.1708, 0.7864, 0.1897], ["O", 0.034, 0.1973, 0.1747], ["O", 0.922, 0.6191, 0.4786], ["O", 0.5617, 0.7908, 0.2532], ["Hf", 0.8457, 0.1165, 0.8579], ["Al", 0.934, 0.6927, 0.9003], ["O", 0.0835, 0.1962, 0.6086], ["O", 0.1377, 0.7607, 0.6189], ["Al", 0.0396, 0.5386, 0.138], ["O", 0.5576, 0.4491, 0.9018], ["Hf", 0.2083, 0.1311, 0.2238], ["O", 0.5596, 0.9471, 0.4651], ["Hf", 0.5286, 0.0915, 0.8444], ["O", 0.1205, 0.4417, 0.016], ["O", 0.0962, 0.833, 0.35], ["Hf", 0.4633, 0.9235, 0.1434], ["O", 0.9789, 0.4518, 0.6439], ["O", 0.9593, 0.8443, 0.9566], ["O", 0.755, 0.1645, 0.2139], ["O", 0.7079, 0.7815, 0.561], ["O", 0.3424, 0.7766, 0.2285], ["O", 0.4254, 0.9493, 0.7635], ["Hf", 0.8525, 0.4425, 0.4981], ["O", 0.3231, 0.8391, 0.5217], ["O", 0.0279, 0.0896, 0.9284], ["O", 0.0268, 0.6728, 0.2297], ["O", 0.5929, 0.0205, 0.2382], ["O", 0.1543, 0.0708, 0.394], ["Hf", 0.6816, 0.7161, 0.1398], ["Hf", 0.072, 0.2641, 0.9947], ["Hf", 0.6954, 0.0652, 0.3792], ["O", 0.882, 0.2453, 0.7396], ["Hf", 0.8988, 0.1717, 0.5636], ["O", 0.3026, 0.716, 0.8014], ["O", 0.353, 0.4612, 0.9892], ["O", 0.9567, 0.0299, 0.7107], ["O", 0.5325, 0.3117, 0.1648], ["Hf", 0.3013, 0.6677, 0.5951], ["O", 0.7641, 0.2951, 0.5675], ["Hf", 0.2725, 0.4325, 0.3694], ["Hf", 0.1188, 0.0891, 0.7589], ["Hf", 0.6552, 0.6026, 0.8921], ["O", 0.334, 0.3028, 0.6586], ["O", 0.1546, 0.456, 0.2337], ["O", 0.2486, 0.4604, 0.7886], ["O", 0.532, 0.1146, 0.6561], ["Hf", 0.0115, 0.6348, 0.646], ["Al", 0.4795, 0.2742, 0.3038], ["O", 0.0647, 0.6278, 0.8247], ["Hf", 0.4453, 0.647, 0.2996], ["Hf", 0.5198, 0.4644, 0.0879], ["O", 0.8973, 0.296, 0.9719], ["Al", 0.077, 0.9455, 0.9752], ["O", 0.8721, 0.1177, 0.3912], ["O", 0.1863, 0.9427, 0.859], ["O", 0.9588, 0.312, 0.4391], ["Hf", 0.1405, 0.9001, 0.506], ["O", 0.7053, 0.8833, 0.0941], ["O", 0.1971, 0.3251, 0.4839], ["O", 0.5514, 0.6553, 0.0303], ["Hf", 0.4845, 0.2645, 0.5595], ["Al", 0.6889, 0.055, 0.1143], ["O", 0.2333, 0.2507, 0.0798], ["O", 0.4162, 0.2152, 0.8765], ["Al", 0.2547, 0.4098, 0.1092], ["O", 0.3166, 0.2614, 0.2888], ["O", 0.7917, 0.4819, 0.8527], ["O", 0.957, 0.8614, 0.5245], ["O", 0.367, 0.134, 0.4949], ["Hf", 0.2194, 0.5926, 0.9042], ["Al", 0.6336, 0.8169, 0.4148], ["Hf", 0.9207, 0.756, 0.3618], ["Al", 0.7633, 0.4989, 0.2272], ["Al", 0.2107, 0.1644, 0.5076], ["Hf", 0.1517, 0.3731, 0.6597], ["O", 0.5603, 0.0429, 0.0143], ["O", 0.5555, 0.3547, 0.6967], ["O", 0.9407, 0.5802, 0.0133], ["O", 0.7682, 0.0397, 0.5679], ["Al", 0.8545, 0.446, 0.0018], ["O", 0.5943, 0.5573, 0.2366], ["O", 0.717, 0.4932, 0.0724], ["Hf", 0.6041, 0.6319, 0.6085], ["O", 0.6819, 0.1961, 0.8412], ["O", 0.7727, 0.8702, 0.3525], ["O", 0.2206, 0.0251, 0.6205], ["O", 0.1309, 0.9452, 0.1194], ["O", 0.603, 0.7029, 0.7661], ["Al", 0.3282, 0.8636, 0.8557], ["O", 0.5781, 0.2, 0.4063], ["O", 0.7648, 0.949, 0.8187], ["O", 0.1732, 0.5429, 0.5888], ["O", 0.3436, 0.0269, 0.2074], ["Hf", 0.8952, 0.2575, 0.2718], ["O", 0.3728, 0.4966, 0.2074], ["O", 0.7684, 0.4024, 0.3454], ["Hf", 0.8233, 0.8873, 0.6494], ["O", 0.7276, 0.5084, 0.6202], ["O", 0.3144, 0.6041, 0.418], ["O", 0.4467, 0.384, 0.4211], ["O", 0.1362, 0.2578, 0.8207], ["O", 0.3828, 0.8694, 0.9983], ["O", 0.9108, 0.4313, 0.1724]]}, "structure_after_r2scan": {"lattice_angstrom": [[11.268, -0.013, 0.005], [-0.013, 11.126, -0.024], [0.005, -0.024, 11.349]], "sites_fractional": [["O", 0.8887, 0.7329, 0.7412], ["O", 0.8008, 0.6499, 0.2611], ["O", 0.5444, 0.6848, 0.4472], ["O", 0.7734, 0.7254, 0.9582], ["Hf", 0.4264, 0.9881, 0.579], ["Hf", 0.7338, 0.3521, 0.7391], ["Al", 0.8001, 0.8903, 0.9661], ["Hf", 0.4097, 0.3769, 0.8144], ["O", 0.8126, 0.0503, 0.0146], ["O", 0.4403, 0.575, 0.6428], ["O", 0.1724, 0.6655, 0.0603], ["Hf", 0.1709, 0.7872, 0.1902], ["O", 0.0329, 0.196, 0.1743], ["O", 0.9248, 0.6207, 0.4785], ["O", 0.5623, 0.7902, 0.254], ["Hf", 0.8456, 0.1186, 0.8572], ["Al", 0.932, 0.6926, 0.8984], ["O", 0.0839, 0.1955, 0.6092], ["O", 0.1376, 0.7621, 0.6196], ["Al", 0.0389, 0.5409, 0.1349], ["O", 0.5552, 0.4501, 0.9038], ["Hf", 0.206, 0.1303, 0.2245], ["O", 0.5587, 0.9468, 0.4647], ["Hf", 0.532, 0.0897, 0.8434], ["O", 0.12, 0.442, 0.0158], ["O", 0.0996, 0.8313, 0.3516], ["Hf", 0.4603, 0.9213, 0.1434], ["O", 0.9781, 0.4513, 0.6423], ["O", 0.9587, 0.8454, 0.9547], ["O", 0.7562, 0.162, 0.2145], ["O", 0.7078, 0.7822, 0.5613], ["O", 0.3425, 0.7729, 0.2276], ["O", 0.4264, 0.9485, 0.7638], ["Hf", 0.855, 0.4433, 0.4958], ["O", 0.3242, 0.839, 0.5218], ["O", 0.0279, 0.089, 0.9276], ["O", 0.0247, 0.6748, 0.2285], ["O", 0.589, 0.0221, 0.2359], ["O", 0.1549, 0.0722, 0.3947], ["Hf", 0.6839, 0.7166, 0.1428], ["Hf", 0.0719, 0.2632, 0.9954], ["Hf", 0.6944, 0.064, 0.3769], ["O", 0.8824, 0.2464, 0.7381], ["Hf", 0.8991, 0.1709, 0.5632], ["O", 0.3018, 0.7156, 0.8017], ["O", 0.3519, 0.4613, 0.99], ["O", 0.9562, 0.029, 0.7109], ["O", 0.5322, 0.3084, 0.166], ["Hf", 0.3011, 0.6679, 0.5948], ["O", 0.766, 0.2959, 0.5661], ["Hf", 0.2705, 0.431, 0.3683], ["Hf", 0.1184, 0.0882, 0.7589], ["Hf", 0.6518, 0.6051, 0.8939], ["O", 0.3345, 0.3027, 0.659], ["O", 0.1541, 0.4574, 0.2322], ["O", 0.2484, 0.4603, 0.79], ["O", 0.5325, 0.1166, 0.656], ["Hf", 0.012, 0.6354, 0.647], ["Al", 0.4793, 0.2726, 0.305], ["O", 0.0636, 0.6278, 0.8245], ["Hf", 0.4465, 0.6448, 0.3009], ["Hf", 0.5192, 0.4616, 0.0884], ["O", 0.8981, 0.2964, 0.9691], ["Al", 0.0779, 0.945, 0.9746], ["O", 0.8706, 0.1173, 0.3916], ["O", 0.1873, 0.9428, 0.8597], ["O", 0.9613, 0.3122, 0.4377], ["Hf", 0.1411, 0.9006, 0.506], ["O", 0.7151, 0.8847, 0.1005], ["O", 0.1982, 0.3254, 0.4857], ["O", 0.5526, 0.6566, 0.0348], ["Hf", 0.4852, 0.2674, 0.5597], ["Al", 0.6878, 0.0543, 0.1143], ["O", 0.2322, 0.2503, 0.0814], ["O", 0.4186, 0.2135, 0.8752], ["Al", 0.2537, 0.4113, 0.1089], ["O", 0.3167, 0.2599, 0.2895], ["O", 0.7892, 0.4839, 0.8535], ["O", 0.9577, 0.8645, 0.5239], ["O", 0.3683, 0.1344, 0.4944], ["Hf", 0.2174, 0.593, 0.9043], ["Al", 0.6337, 0.8155, 0.4165], ["Hf", 0.9217, 0.7574, 0.3624], ["Al", 0.7619, 0.4967, 0.227], ["Al", 0.2122, 0.1642, 0.5091], ["Hf", 0.152, 0.3729, 0.6608], ["O", 0.5616, 0.0371, 0.0118], ["O", 0.5563, 0.3587, 0.6964], ["O", 0.9397, 0.5813, 0.0119], ["O", 0.7682, 0.0401, 0.5685], ["Al", 0.8534, 0.4465, 0.0013], ["O", 0.5955, 0.5539, 0.2369], ["O", 0.7165, 0.4917, 0.0731], ["Hf", 0.6051, 0.6321, 0.6089], ["O", 0.6823, 0.1984, 0.8388], ["O", 0.7711, 0.8707, 0.3541], ["O", 0.2222, 0.0267, 0.6205], ["O", 0.1282, 0.9457, 0.119], ["O", 0.6034, 0.7029, 0.766], ["Al", 0.3288, 0.864, 0.8559], ["O", 0.5784, 0.2008, 0.4073], ["O", 0.7635, 0.9487, 0.8186], ["O", 0.1729, 0.5429, 0.5916], ["O", 0.3389, 0.0231, 0.2059], ["Hf", 0.896, 0.2566, 0.2728], ["O", 0.3728, 0.4955, 0.2065], ["O", 0.771, 0.4003, 0.3445], ["Hf", 0.8235, 0.8885, 0.6502], ["O", 0.7299, 0.5103, 0.6177], ["O", 0.3147, 0.6028, 0.4188], ["O", 0.4458, 0.3853, 0.4195], ["O", 0.1359, 0.2574, 0.8215], ["O", 0.38, 0.8674, 0.9985], ["O", 0.91, 0.4309, 0.1701]]}, "run_times": ["r²SCAN and HSE06 on the channel's crystal in our DFT code (8 atoms): 41 s on 16 vCPUs (AMD EPYC).", "melt, quench and vibrations of the glass with PET-MAD, 6 runs (114 atoms): 2,317 to 2,909 s each on 4 vCPUs (AMD EPYC).", "r²SCAN relaxation of the glass in our DFT code, 6 runs (114 atoms): 196 to 564 s each on 16 vCPUs (AMD EPYC, Intel Xeon).", "levels of the glass in our DFT code, once with HSE06 and twice with dielectric-dependent PBE0, 6 runs (114 atoms): 466 to 752 s each on 16 vCPUs (AMD EPYC).", "melt and quench of the insulator on the channel with PET-MAD, 10 runs (234 atoms): 655 to 1,083 s each on 16 vCPUs (AMD EPYC, Intel Xeon).", "r²SCAN relaxation of the stack in our DFT code, 10 runs (234 atoms): 246 to 493 s each on 16 vCPUs (AMD EPYC, Intel Xeon)."]}